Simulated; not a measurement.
{"formula": "Yb2CdS4", "space_group": "Fd-3m", "property": "relaxed structure and ground state", "method": {"name": "revPBE", "program": "dft", "in_general": "The crystal is relaxed with density functional theory in a plane-wave PAW code, using revPBE, a GGA functional, with spin. DFT starts from a learned potential's guess (PET-MAD or PET-OMat) where that lies near the starting structure, and from the starting structure too where the guess goes far. A few collinear magnetic orders are tried wherever a moment survives, and the relaxation keeps the starting symmetry unless such an order lowers it. All this is at 0 K, for perfectly ordered crystals, without zero-point energy, spin–orbit coupling, a Hubbard U or long-range dispersion forces.", "caveats": ["The ground state's runs didn't search the filling of the open d or f shell, so a state of lower energy, perhaps with a gap, may have been missed."]}, "notes": ["Yb's 4f electrons are in the valence. Functionals often place such levels poorly, and we haven't tested revPBE on them."], "structure": {"origin_choice": 2, "cell": {"a": 11.313}, "sites": [["Yb", "16c", 0, 0, 0], ["Cd", "8b", 0.375, 0.375, 0.375], ["S", "32e", 0.2423, 0.2423, 0.2423]], "relaxed_in": "revPBE", "starting_structure": "a calculated one from the Materials Project", "before_relaxation": {"space_group": "Fd-3m", "origin_choice": 2, "cell": {"a": 11.348}, "sites": [["Yb", "16c", 0, 0, 0], ["Cd", "8b", 0.375, 0.375, 0.375], ["S", "32e", 0.2451, 0.2451, 0.2451]]}}, "values": {"volume_Å3_per_atom": 25.85, "density_g_per_cm3": 5.38, "formation_energy_eV_per_atom": -1.302, "band_gap_eV": 0.0, "magnetic_order": "antiferromagnetic", "net_spin_moment_μB_per_formula_unit": 0.0, "largest_atomic_spin_moment_μB": 0.49}, "notes_on_the_results": {"notes": ["Relaxed Yb₂CdS₄: space group Fd-3m, 14 atoms in the primitive cell, 25.85 Å³ per atom, 5.38 g/cm³", "Neighbours: Yb has 6 S at 2.74 Å [YbS₆ octahedron, angles 86 to 94°]. Cd has 4 S at 2.60 Å [CdS₄ tetrahedron]. S has 1 Cd at 2.60 Å and 3 Yb at 2.74 Å. The shortest Yb–Yb distance is 4.00 Å.", "Formation energy: −1.302 eV per atom, from fcc Yb (space group Fm-3m), hcp Cd (space group P6_3/mmc) and orthorhombic S₈ (space group Fddd).", "Magnetism: undecided, since the lowest states are too close to rank with confidence. One has a net moment of 1.4 μB per formula unit, and the results here are for another, which is antiferromagnetic, with no net moment. Spins are opposed in 1/3 of the Yb–Yb pairs at 4.00 Å. The spins form (100) layers 2.8 Å apart, two up and two down. The moments within atomic spheres, whose radii are about 0.4 of each atom's shortest bond and so grow with it, are Yb ±0.49; S ±0.07 and ±0.03 μB. DFT often gives a metal weak moments that the real one lacks, so these may not be real.", "This is the lowest state found from 14 collinear starts. On the structure relaxed from parallel spins, rougher runs with fewer k-points give the states these energies in meV per Yb, by the share of Yb–Yb pairs that are opposed: this order (1/3 at 4.00 Å and 2/3 at 6.93 Å), −4.1; parallel, 0; 2/3 at 4.00 Å and 1/3 at 6.93 Å, +0.8; half at 4.00 Å and half at 6.93 Å, +2.6. With the full k-points, and relaxed only where that promised a gain, this state lies 3.8 meV per Yb below parallel spins. Relaxing this order promised next to no gain, so its structure is the one to which the parallel start relaxed. The list leaves out further states, from +3.2 up.", "Band gap (revPBE): none, so it is a metal. The density of states at the Fermi level, averaged over about 0.1 eV, is 1.44 per eV per atom."]}, "run_times": {"this_calculation": ["revPBE single point, 17 runs (14 atoms): from 6 s (5×5×5 k-mesh, light settings) to 2.1 min (4×4×4 k-mesh, spin-polarised, light settings) on 4 vCPUs, summing to 14 min.", "revPBE single point, 3 runs (28 atoms, spin-polarised): from 28 s (64 k-points, light settings) to 3.5 min (216 k-points) on 16 vCPUs, summing to 5.2 min.", "revPBE relaxation (14 atoms, 5×5×5 k-mesh, spin-polarised, 5 steps): 50 s on 16 vCPUs (Intel Xeon).", "revPBE single point with band energies (28 atoms, 216 k-points, bands at 58 k-points, spin-polarised): 5.2 min on 16 vCPUs (Intel Xeon).", "Together these used 4.0 vCPU-hours."]}}